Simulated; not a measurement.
{"formula": "SnReO4Cl", "space_group": "Pmn2_1", "property": "spin–orbit splittings at the band edges", "method": {"name": "r²SCAN with spin–orbit coupling", "program": "dft", "known_error": "In our tests on 11 semiconductors with no atom heavier than tellurium, r²SCAN's split-off energies were typically 5% under the measured ones (in Carrier and Wei, arXiv:cond-mat/0403409), while its gaps are usually too narrow, and its spin splittings have had only one test against measurement (Sakano et al., arXiv:1205.3005)."}, "notes": ["The bands, and so the gap, were made self-consistent with spin–orbit coupling, with no atom moved.", "Coordinates of k are in the reciprocal axes of the conventional cell.", "The remaining notes are on the crystal's structure and ground state.", "The gap in r²SCAN+rVV10 is typically 20 to 30% too narrow, by our tests."], "values": {"r²SCAN_gap_without_the_coupling_eV": 2.95, "r²SCAN_gap_with_the_coupling_eV": 2.88, "valence_top_at": "near k = (0.5, 0, 0.46)", "conduction_bottom_at": "near k = (0.42, 0, 0.46)", "valence_spin_splitting_meV": 4, "valence_spin_splitting_coefficient_α_eV_Å": "under 0.05", "conduction_spin_splitting_meV": 46, "conduction_spin_splitting_coefficient_α_eV_Å": 0.15}, "structure": {"cell": {"a": 5.675, "b": 9.383, "c": 4.524}, "sites": [["Sn", "2a", 0, 0.1755, 0], ["Re", "2a", 0, 0.6343, 0.0558], ["O", "2a", 0, 0.4599, 0.1705], ["O", "2a", 0, 0.6312, 0.6783], ["O", "4b", 0.2555, 0.7229, 0.1685], ["Cl", "2a", 0, 0.9629, 0.6349]], "relaxed_in": "r²SCAN+rVV10", "starting_structure": "a calculated one, made by putting other elements into a structure from the Materials Project or the Crystallography Open Database and relaxing it with the learned potential PET-OMat"}, "ground_state": {"method": "r²SCAN+rVV10", "program": "dft", "energy_above_hull_meV_per_atom": 97, "magnetic_order": "none"}, "notes_on_the_results": {"notes": ["Without the coupling, neither edge is a threefold level that lies clear of the other bands, so no split-off energy is given.", "Spins at the valence edge: the band's two branches lie 4.3 meV apart. The edge lies 0.058 Å⁻¹ from the zone-boundary point k = (0.5, 0, 0.5), where time reversal makes them meet, and under 1 meV higher than the band there. Near that point they have no splitting that is linear in k, or one with a coefficient under 0.05 eV Å. The fit gives about 0.037, which is too small to be resolved here.", "Spins at the conduction edge: the next level's spin isn't opposed to the edge's. The edge and the nearest level with an opposed spin lie 46 meV apart. The edge lies 0.109 Å⁻¹ from the zone-boundary point k = (0.5, 0, 0.5), where time reversal makes them meet, and 7.8 meV lower than the band there. Near that point they part by 2αk, with a linear coefficient α of 0.15 eV Å along [0 0 1] and next to nothing across it. The edge's offset is partly in a direction with less splitting, and parts the levels only as 0.058 Å⁻¹ would at the largest α. The two branches carry next to no spin."]}, "run_times": {"this_property": ["r²SCAN single point, 2 runs (14 atoms): 12 s (48 k-points) and 25 s (150 k-points) on 4 vCPUs (Intel Xeon).", "r²SCAN single point with band energies (14 atoms, 48 k-points, bands at 72 k-points): 6 s on 16 vCPUs (Intel Xeon).", "r²SCAN single point with band energies, 2 runs (14 atoms, 48 k-points): 21 s (bands at 13 k-points) and 25 s (bands at 24 k-points) on 4 vCPUs (Intel Xeon).", "r²SCAN+SOC single point with band energies (14 atoms, 48 k-points, with a search for the band edges over many further k-points): 48 s on 16 vCPUs (Intel Xeon).", "Together these used 20 vCPU-minutes."]}}